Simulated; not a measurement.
{"formula": "Ni3SnSe4", "space_group": "C2", "property": "Mössbauer parameters", "of": {"nucleus": "119Sn"}, "method": {"name": "r²SCAN", "program": "dft", "known_error": "In our tests its isomer shifts missed 27 measured ones by 0.12 mm/s on average, and its splittings were typically a quarter off, and too large for tin(II)."}, "notes": ["The parameters are for atoms at rest. Velocities are for the γ ray of 23.87 keV. The splitting has the sign of eQVzz, for the excited level's tabulated quadrupole moment Q of −132 mb (Stone, IAEA, INDC(NDS)-0833, 2021).", "The hyperfine field rests on the calculated magnetic order, leaves out its orbital and dipolar parts, and isn't given as a value. At Sb in Pd₂MnSb it was 15% too large (Phys. Rev. C 13, OSTI 7362589).", "The isomer shift is against CaSnO₃ or SnO₂, from the density at the nucleus by a straight line that is fitted to the measured shifts of 27 sites. How well it ranks similar crystals hasn't been tested.", "Spin–orbit coupling is left out, which can move the gradients at and beside Sn. In our tests it moved some heavy elements' by next to nothing, and Bi's in Bi₂Se₃ by over half.", "The gradients are those of the magnetic state, whose order, uneven filling of the orbitals or slight distortion can give a site a gradient or an asymmetry that the structure's symmetry forbids.", "The remaining notes are on the crystal's structure and ground state.", "Without a U, r²SCAN can turn an insulating sulfide or selenide with moments into a metal, as r²SCAN did GaV₄S₈ in our tests, though most such metals had no gap in HSE06 either."], "caution": "The crystal's structure or ground state is in some doubt; see the notes after the results.", "values": {"sites": {"Sn": {"isomer_shift_mm_per_s": 2.33, "quadrupole_splitting_mm_per_s": -0.07, "Vzz_1e21_V_per_m2": 0.8, "asymmetry": 0.72, "Vzz_axis": "along b", "contact_hyperfine_field_T": null}}}, "structure": {"cell": {"a": 12.279, "b": 5.617, "c": 5.522, "beta": 116.38}, "sites": [["Ni", "2a", 0, 0, 0], ["Ni", "4c", 0.2395, 0.0082, 0.7415], ["Sn", "2b", 0, 0.4994, 0.5], ["Se", "4c", 0.1356, 0.7685, 0.9144], ["Se", "4c", 0.1369, 0.2365, 0.3507]], "relaxed_in": "r²SCAN", "starting_structure": "a calculated one from the Open Quantum Materials Database"}, "ground_state": {"method": "r²SCAN", "program": "dft", "energy_above_hull_meV_per_atom": 112, "magnetic_order": "antiferromagnetic"}, "notes_on_the_results": {"notes": ["At Sn the calculation gives a contact hyperfine field of zero.", "By Löwdin's projections, Sn's valence shell holds 1.46 s and 2.02 p electrons, of which the p orbital along the axis of Vzz holds 0.67 electrons, and the two across it 0.68 each on average. These counts move charge from anions to cations, so they compare only between sites with like neighbours, and to about 0.03 electron. In our tests an imbalance of under 0.2 electron followed the gradient poorly. In a few test crystals an s electron was worth about +3.6 mm/s of shift, and a p electron −0.4.", "The remaining notes are on the crystal's structure and ground state.", "The crystal's relaxation began in space group I-42m with 8 atoms in the primitive cell, and didn't keep that symmetry.", "DFT often gives a metal weak moments that the real one lacks, so this one's may not be real."]}, "run_times": {"this_property": ["r²SCAN single point with electric field gradients, 2 runs (16 atoms, spin-polarised): 4.7 min (288 k-points) and 12 min (576 k-points) on 16 vCPUs (AMD EPYC).", "r²SCAN single point with electric field gradients, with its SCF unconverged (16 atoms, 288 k-points, spin-polarised): 14 min on 16 vCPUs (AMD EPYC).", "r²SCAN single point (16 atoms, 300 k-points, spin-polarised): 5.1 min on 16 vCPUs (AMD EPYC).", "Together these used 9.5 vCPU-hours."]}}